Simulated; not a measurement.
{"formula": "Fe4N", "space_group": "P4/mmm", "property": "relaxed structure and ground state", "method": {"name": "MS2", "program": "VASP 6.6.1", "in_general": "The crystal is relaxed with density functional theory in VASP, a plane-wave PAW code, using MS2, a meta-GGA functional, with spin. DFT starts from a learned potential's guess (PET-MAD or PET-OMat) where that lies near the starting structure, and from the starting structure too where the guess goes far. A few collinear magnetic orders are tried wherever a moment survives, and the relaxation keeps the starting symmetry unless such an order lowers it. All this is at 0 K, for perfectly ordered crystals, without zero-point energy, spin–orbit coupling, a Hubbard U or long-range dispersion forces. VASP gives the energies, forces and stresses, and our own optimiser moves the atoms and the cell, with the stress corrected for the finite cutoff. In our tests, runs on one structure settled in states up to 0.17 eV per atom apart, and volumes were up to 8% too small.", "caveats": ["In our tests on magnetic metals, MS2's runs in VASP on one structure settled in states up to 0.17 eV per atom apart.", "This is the accepted structure, with N in an octahedron of Fe. It has also been described in P-43m."]}, "structure": {"cell": {"a": 3.859, "c": 3.631}, "sites": [["Fe", "1a", 0, 0, 0], ["Fe", "1c", 0.5, 0.5, 0], ["Fe", "2e", 0, 0.5, 0.5], ["N", "1b", 0, 0, 0.5]], "relaxed_in": "MS2", "starting_structure": "a calculated one from the Alexandria database", "before_relaxation": {"space_group": "Pm-3m", "cell": {"a": 3.793}, "sites": [["Fe", "1a", 0, 0, 0], ["Fe", "3c", 0, 0.5, 0.5], ["N", "1b", 0.5, 0.5, 0.5]]}}, "values": {"volume_Å3_per_atom": 10.82, "density_g_per_cm3": 7.29, "formation_energy_eV_per_atom": 0.001, "band_gap_eV": 0.0, "magnetic_order": "ferromagnetic", "net_spin_moment_μB_per_formula_unit": 10.4, "largest_atomic_spin_moment_μB": 3.11}, "notes_on_the_results": {"notes": ["Relaxed Fe₄N: space group P4/mmm, 5 atoms in the primitive cell, 10.82 Å³ per atom, 7.29 g/cm³", "The crystal began in space group Pm-3m with 5 atoms in the primitive cell, and lost some of that symmetry.", "Neighbours: Fe1 has 2 N at 1.82 Å (180° apart) and 12 Fe (8 at 2.65 and 4 at 2.73 Å). Fe2 has 12 Fe (8 at 2.65 and 4 at 2.73 Å) [cuboctahedron]. Fe3 has 2 N at 1.93 Å (180° apart) and 12 Fe (8 at 2.65 and 4 at 2.73 Å). N has 6 Fe (2 at 1.82 and 4 at 1.93 Å) [NFe₆ octahedron].", "Formation energy: 0.001 eV per atom, from ferromagnetic bcc Fe (space group Im-3m) and N₂ molecules.", "Magnetism: undecided, since the lowest states are too close to rank with confidence. One has a net moment of 5.7 μB per formula unit, and the results here are for another, which is ferromagnetic, with a net moment of 10.40 μB per formula unit (μ₀M = 2.242 T). The pairs that N bridges at over 140° are Fe–N–Fe at 3.63 Å (180°) and 3.86 Å (180°). The moments within atomic spheres, whose radii are about 0.4 of each atom's shortest bond and so grow with it, are Fe2 3.11, Fe3 2.27, Fe1 2.19, N 0.09 μB.", "This is the lowest state found from 15 collinear starts (one more did not converge). On the structure to which parallel spins first relaxed, rougher runs with fewer k-points give the states these energies in meV per Fe, by the share of pairs that are opposed: 1/3 of other Fe–Fe at 2.66 Å, 2/3 of bridged Fe–Fe at 2.66 Å and none at 3.77 Å, −0.1; parallel, 0; 1/3 of other Fe–Fe at 2.66 Å, 2/3 of bridged Fe–Fe at 2.66 Å and 1/3 at 3.77 Å, +15.8; half of other Fe–Fe at 2.66 Å, half of bridged Fe–Fe at 2.66 Å and all at 3.77 Å, +75. With each relaxed and with the full k-points, the best other state lies 1.0 meV per Fe higher. The best other state turns over less often than the simplest orders do, as with two layers up and two down, or unevenly, as with one spin in four. The lowest of those simplest orders lies at +161 meV per Fe in the rougher runs. The list leaves out further states, from +48 up.", "Parallel spins gain 14.7 meV per Fe by a distortion that changes the crystal's symmetry, to which an opposed order led, and the comparison allows for that.", "Band gap (MS2): none, so it is a metal. The density of states at the Fermi level, averaged over about 0.1 eV, is 0.45 per eV per atom. Its spin polarisation is 48%, in favour of the minority spin."]}, "run_times": {"this_calculation": ["The learned potential PET-OMat, first guess at the structure, which DFT may not use (5 atoms): 9 s on 4 vCPUs (AMD EPYC).", "VASP, MS2 single point, 24 runs: from 1.8 min (5 atoms, 432 k-points, spin-polarised, light settings) to 59 min (10 atoms, 216 k-points, spin-polarised, light settings) on 4 vCPUs (AMD EPYC), summing to 5.7 h.", "VASP, MS2 single point, 3 runs (spin-polarised): from 20 min (10 atoms, 512 k-points) to 49 min (20 atoms, 256 k-points) on 16 vCPUs (AMD EPYC), summing to 97 min.", "The learned potential PET-OMat, finite-difference Hessian to precondition DFT's relaxation, 11 runs: from 8 s to 13 s (both of those: 5 atoms) on 4 vCPUs, summing to 1.9 min.", "VASP, MS2 relaxation, 10 runs (spin-polarised): from 5.2 min (5 atoms, 500 k-points, 3 steps) to 2.0 h (20 atoms, 108 k-points, 6 steps) on 16 vCPUs, summing to 6.2 h.", "VASP, MS2 relaxation (20 atoms, 256 k-points, spin-polarised, 3 steps): 58 min on 32 vCPUs (AMD EPYC).", "VASP, MS2 single point, with its SCF unconverged, 2 runs (10 atoms, 216 k-points, spin-polarised, light settings): 3.2 h each on 4 vCPUs (AMD EPYC).", "VASP, check of an input that wasn't run, unfinished: 2 s on 4 vCPUs (AMD EPYC).", "VASP, MS2 single point with band energies (5 atoms, 1,024 k-points, bands at 207 k-points, spin-polarised): 8.3 min on 16 vCPUs (AMD EPYC).", "Together these used 206 vCPU-hours."]}}